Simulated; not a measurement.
{"material": "amorphous Nb₃₉Ti₃₄Hf₂₇ oxide", "family": "optical oxide films and glasses", "design": {"base": "Ti", "second": "Nb", "second_percent": 39, "third": "Hf", "third_percent": 27, "fourth": null, "fourth_percent": 0}, "nominal_atomic_percent": {"Hf": 8.45, "Nb": 12.21, "O": 68.7, "Ti": 10.64}, "method": "One cell of this glass, which learned potentials quenched from the melt and DFT then relaxed. One cell's values scatter about the glass's. Springs kept the hot anions from pairing. So fast a quench leaves more disorder than a real glass has, and the composition may really crystallise or unmix. VASP then calculated the cells in r²SCAN+rVV10 at one k-point, without spin. A cell counts as relaxed if no force is over 0.15 eV/Å. A learned potential proposes how the ions follow a strain or a field, and directions in which it slides are pinned. That can leave one cell's modulus a fifth too high. The moduli are Voigt's averages, an upper bound. Neighbours are counted within 1.32 times the cation's usual distance to its three nearest anions, and their means are over the cations. The mean bond length averages each kind of bond's median. The formation energy is from the elements' crystals and molecules, whose runs had their own cutoff and k-meshes, with no correction. The electrons' responses are plain r²SCAN's. The spectrum is of independent electrons on a finer mesh, with the empty bands raised by HSE06's shift. Tauc's line is fitted where α is 30,000 to 200,000 per cm, and no gap is given where it ends well below the cells' lowest transitions. The index is at 633 nm, from ε∞ in a finite field, with that spectrum's dispersion.", "check_against_measurements": {"summary": "Against measurements on dense films and bulk glasses of oxides and oxynitrides, this method's mean error, and its root-mean-square error in a change, were: density 1% low and 5% (45 cases); Young's modulus 18% low and 21% (29 cases); index 1% high and 3% (34 cases); dielectric constant κ 3% low and 37% (76 cases); Tauc gap 13% low and 23% (31 cases, and 1 with no value). Over amorphous materials of all sorts, they were 1% high and 2% for 50 bond lengths, and 1% high and 13% for 53 coordination numbers. No formation energy or thermal conductivity was compared.", "properties": {"density": {"bar": "met", "least_change_taken_as_resolved": "12%"}, "Young's modulus": {"bar": "missed, with an error in a change of 21% (23% among films), against a bar of 11% and 64% for predicting no change", "least_change_taken_as_resolved": "26%"}, "refractive index": {"bar": "missed, with an error in a change of 4.1% among films, against a bar of 3.5% and 19% for predicting no change", "least_change_taken_as_resolved": "7%"}, "dielectric constant κ": {"bar": "missed, with an error in a change of 37% (45% among films), against a bar of 15% and 90% for predicting no change", "least_change_taken_as_resolved": "57%"}, "Tauc gap": {"bar": "missed, with an error in a change of 23%, against a bar of 9% and 39% for predicting no change", "least_change_taken_as_resolved": "26%"}, "mean bond length": {"bar": "missed, with an error in a change of 2.7% among films, against a bar of 2% and 22% for predicting no change", "least_change_taken_as_resolved": "4%"}, "mean coordination number": {"bar": "missed, with an error in a change of 13% (15% among films), against a bar of 10% and 69% for predicting no change", "least_change_taken_as_resolved": "17%"}}}, "atoms_in_the_cell": {"Hf": 9, "Nb": 12, "O": 68, "Ti": 10}, "density_g_per_cm3": 5.479, "youngs_modulus_gpa": 101.349, "mean_coordination": 5.806, "mean_bond_length_angstrom": 2.008, "formation_energy_ev_per_atom": -3.214, "static_dielectric_constant": 22.955, "refractive_index": 2.187, "tauc_gap_ev": 4.32, "bulk_modulus_gpa": 69.185, "shear_modulus_gpa": 40.351, "electronic_dielectric_constant": 4.558, "hse06_gap_between_levels_at_gamma_ev": 4.3, "failures": [], "structure_from_the_learned_potential": {"cubic_cell_side_angstrom": 10.97, "positions_angstrom": {"Hf": [[5.819, 2.669, 9.806], [6.519, 8.699, 4.664], [10.227, 1.072, 4.894], [1.358, 6.987, 7.665], [4.294, 8.323, 2.226], [3.101, 1.752, 7.973], [1.184, 10.709, 10.104], [10.627, 3.611, 7.817], [4.815, 6.207, 5.501]], "Nb": [[6.894, 8.17, 7.963], [1.108, 9.228, 4.165], [4.755, 3.327, 3.121], [9.491, 8.061, 2.481], [7.791, 5.188, 3.259], [6.114, 0.095, 1.41], [1.349, 6.586, 0.495], [4.511, 5.651, 0.361], [1.725, 1.328, 2.536], [3.931, 8.989, 9.827], [1.961, 3.352, 10.537], [2.211, 4.224, 5.936]], "O": [[9.134, 4.907, 8.065], [10.489, 9.606, 10.326], [4.12, 4.705, 4.183], [4.328, 7.215, 10.114], [0.583, 6.928, 9.57], [8.263, 8.648, 3.667], [1.604, 1.686, 9.545], [5.445, 6.715, 1.557], [5.68, 7.817, 6.436], [6.922, 6.284, 4.447], [9.596, 2.352, 9.069], [9.569, 3.255, 1.221], [8.617, 6.358, 2.108], [0.766, 10.26, 8.068], [0.013, 7.745, 3.691], [1.44, 3.965, 4.372], [10.737, 7.846, 7.04], [0.749, 5.174, 6.963], [4.747, 7.726, 4.086], [9.381, 4.339, 3.766], [6.043, 10.52, 5.2], [3.373, 1.949, 3.128], [2.538, 9.106, 3.023], [7.695, 3.555, 10.6], [3.794, 3.229, 6.565], [10.922, 2.078, 3.225], [10.364, 9.929, 2.358], [8.457, 0.888, 4.137], [2.977, 6.05, 6.344], [2.904, 6.939, 1.48], [2.963, 0.403, 6.492], [6.79, 6.48, 8.591], [0.562, 4.048, 9.618], [8.794, 6.221, 10.339], [8.971, 10.894, 7.654], [1.461, 2.794, 7.085], [5.736, 9.278, 8.879], [5.916, 1.28, 2.822], [6.96, 3.461, 8.224], [10.399, 10.073, 5.428], [7.18, 1.727, 6.401], [6.545, 3.993, 2.567], [10.412, 0.95, 0.154], [5.946, 9.538, 2.707], [1.947, 0.26, 1.111], [1.41, 2.896, 1.355], [0.59, 5.267, 1.525], [7.985, 8.716, 6.301], [5.842, 4.871, 6.457], [5.649, 4.759, 10.216], [10.832, 7.638, 0.932], [2.933, 8.283, 8.107], [8.704, 8.444, 8.727], [1.201, 0.244, 4.103], [3.662, 3.028, 9.683], [7.46, 1.239, 9.571], [3.158, 10.716, 8.986], [5.686, 2.699, 4.804], [7.947, 0.464, 0.981], [4.117, 4.05, 1.459], [9.844, 2.248, 6.465], [4.739, 9.641, 0.576], [1.916, 8.75, 5.753], [5.302, 1.274, 0.255], [2.214, 8.947, 10.656], [5.13, 1.795, 8.088], [8.619, 8.712, 0.753], [2.615, 5.257, 10.542]], "Ti": [[10.661, 3.798, 2.415], [9.664, 7.745, 10.235], [2.33, 9.916, 7.264], [6.744, 1.089, 4.681], [7.808, 5.015, 9.238], [9.584, 10.405, 0.795], [5.761, 3.102, 6.716], [8.284, 1.51, 7.907], [9.63, 9.287, 6.97], [8.831, 2.109, 10.747]]}}, "structure_relaxed_by_dft": {"cubic_cell_side_angstrom": 10.912, "positions_angstrom": {"Hf": [[5.753, 2.677, 9.823], [6.511, 8.605, 4.644], [10.124, 1.069, 4.847], [1.391, 7.028, 7.412], [4.276, 8.296, 2.245], [2.997, 1.868, 8.017], [1.155, 10.736, 10.066], [10.553, 3.659, 7.68], [4.831, 6.113, 5.447]], "Nb": [[6.835, 8.138, 7.925], [1.042, 9.132, 4.184], [4.689, 3.22, 3.131], [9.447, 7.927, 2.449], [7.787, 5.092, 3.263], [6.083, 0.08, 1.434], [1.484, 6.732, 0.269], [4.532, 5.651, 0.423], [1.678, 1.202, 2.518], [3.939, 8.962, 9.761], [1.882, 3.571, 10.561], [2.183, 4.228, 5.754]], "O": [[9.031, 4.925, 7.905], [10.486, 9.516, 10.348], [3.977, 4.571, 4.25], [4.458, 7.256, 10.128], [0.604, 7.012, 9.374], [8.267, 8.542, 3.662], [1.507, 1.786, 9.542], [5.49, 6.705, 1.604], [5.648, 7.72, 6.424], [6.931, 6.25, 4.415], [9.547, 2.434, 9.016], [9.625, 3.28, 1.177], [8.523, 6.272, 2.057], [0.732, 10.177, 8.027], [0.046, 7.61, 3.666], [1.344, 3.985, 4.19], [10.585, 7.751, 6.907], [0.74, 5.196, 6.767], [4.735, 7.639, 4.073], [9.426, 4.328, 3.708], [5.946, 10.399, 5.246], [3.317, 1.865, 3.11], [2.53, 9.062, 3.106], [7.655, 3.553, 10.612], [3.739, 3.37, 6.702], [10.823, 2.011, 3.164], [10.38, 9.808, 2.381], [8.336, 0.84, 4.142], [2.965, 6.057, 6.239], [2.95, 6.906, 1.473], [2.939, 0.489, 6.524], [6.74, 6.458, 8.592], [0.615, 4.163, 9.409], [8.814, 6.147, 10.251], [8.945, 10.871, 7.632], [1.402, 2.792, 6.88], [5.697, 9.309, 8.814], [5.835, 1.254, 2.866], [6.903, 3.435, 8.234], [10.303, 10.0, 5.382], [7.08, 1.717, 6.407], [6.483, 3.886, 2.656], [10.356, 0.922, 0.144], [5.953, 9.482, 2.743], [1.93, 0.117, 1.097], [1.389, 2.719, 1.353], [0.894, 5.034, 1.084], [7.912, 8.688, 6.293], [5.949, 4.805, 6.351], [5.651, 4.747, 10.21], [10.786, 7.389, 0.931], [2.979, 8.276, 8.082], [8.655, 8.41, 8.693], [1.157, 0.213, 4.142], [3.584, 3.057, 9.777], [7.435, 1.252, 9.554], [3.077, 10.722, 9.018], [5.462, 2.568, 4.865], [7.917, 0.45, 1.034], [4.025, 4.074, 1.512], [9.714, 2.271, 6.395], [4.704, 9.634, 0.62], [1.846, 8.654, 5.826], [5.269, 1.316, 0.34], [2.201, 8.769, 10.623], [5.032, 1.811, 8.135], [8.61, 8.634, 0.764], [2.73, 5.398, 10.29]], "Ti": [[10.774, 3.793, 2.345], [9.659, 7.679, 10.127], [2.334, 9.928, 7.259], [6.619, 1.022, 4.71], [7.772, 4.978, 9.164], [9.549, 10.331, 0.846], [5.68, 3.082, 6.733], [8.238, 1.537, 7.876], [9.575, 9.239, 6.947], [8.798, 2.13, 10.697]]}}, "run_times": ["melt and quench on the learned potential PET-MAD-S 1.6 (with VASP's single points, to correct its pressure), 6 runs (96 to 99 atoms): 4,082 to 7,681 s each on 4 vCPUs (AMD EPYC, Intel Xeon).", "r²SCAN+rVV10 relaxation in VASP, 6 runs (96 to 99 atoms): 640 to 5,056 s each on 16 vCPUs (AMD EPYC, Intel Xeon).", "r²SCAN response to a field in VASP, 4 runs (99 atoms): 1,629 to 3,220 s each on 16 vCPUs (AMD EPYC, Intel Xeon).", "r²SCAN+rVV10 force constants in VASP, 4 runs (99 atoms): 786 to 1,015 s each on 16 vCPUs (AMD EPYC).", "r²SCAN+rVV10 elastic constants in VASP, 6 runs (96 to 99 atoms): 1,270 to 1,962 s each on 16 vCPUs (AMD EPYC, Intel Xeon).", "HSE06 levels in VASP, 4 runs (99 atoms): 250 to 388 s each on 16 vCPUs (AMD EPYC, Intel Xeon).", "r²SCAN optical spectrum in VASP, 4 runs (99 atoms): 820 to 1,498 s each on 16 vCPUs (AMD EPYC, Intel Xeon).", "r²SCAN response to a field in VASP (again, by damped steps, as the Born charges had missed their sum rule) (99 atoms): 5,190 s on 16 vCPUs (AMD EPYC)."]}